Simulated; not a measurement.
{"formula": "Cu2CdGeTe2S2", "space_group": "Fmm2", "property": "effective masses", "method": {"name": "r²SCAN without spin–orbit coupling or phonons, as the bare bands' conductivity masses, averaged over each edge's carriers at 300 K", "program": "The DFT code and BoltzTraP2 26.3.1"}, "notes": ["A carrier's mass is the harmonic mean over directions.", "The distance to the next band is the least at one k-point, among the states within 0.1 eV of the edge.", "Spin–orbit coupling on its heavy atoms can change the masses markedly.", "The remaining notes are on the crystal's structure and ground state.", "r²SCAN puts Cu's and Ag's filled d levels too high, so such a compound's gap is typically 0.6 to 1.1 eV too narrow, and can close."], "caution": "Some of these results are doubtful; see the notes after them.", "values": {"electron_mass_mₑ": 0.2, "electron_masses_by_direction_mₑ": {"along a": 0.19, "along b": 0.19, "along c": 0.23}, "electron_density_of_states_mass_mₑ": 0.22, "effective_density_of_conduction_states_at_300_K_per_cm3": 2.6e+18, "conduction_bottom_at": "Γ", "distance_to_the_next_conduction_band_eV": 1.44, "hole_mass_mₑ": 0.52, "hole_masses_by_direction_mₑ": {"along a": 0.21, "along c": 1.1, "along b": 6.3}, "hole_density_of_states_mass_mₑ": 1.1, "effective_density_of_valence_states_at_300_K_per_cm3": 2.9e+19, "valence_top_at": "Γ", "distance_to_the_next_valence_band_eV": 0.15}, "structure": {"cell": {"a": 8.24, "b": 8.286, "c": 11.227}, "sites": [["Cu", "8b", 0.25, 0.25, 0], ["Cd", "4a", 0, 0, 0.2054], ["Ge", "4a", 0, 0, 0.716], ["Te", "8c", 0, 0.2394, 0.8628], ["S", "8d", 0.2224, 0, 0.5915]], "relaxed_in": "r²SCAN", "starting_structure": "a calculated one from the Open Quantum Materials Database"}, "ground_state": {"method": "r²SCAN", "program": "dft", "energy_above_hull_meV_per_atom": 64, "magnetic_order": "none"}, "notes_on_the_results": {"notes": ["The gap of these bands, 0.23 eV, is well under HSE06's with spin–orbit coupling, 0.69, so a light band's mass is probably too light."], "on_the_method": {"known_error": "These bands' gap is far from HSE06's, which our tests don't cover, and a light band's mass can then be off by a factor of two or more."}}, "run_times": {"this_property": ["r²SCAN single point with band energies (8 atoms, 128 k-points, bands at 48 k-points): 22 s on 4 vCPUs (AMD EPYC).", "r²SCAN single point with band energies, 5 runs (8 atoms, 128 k-points): from 17 s (bands at 250 k-points) to 23 s (bands at 320 k-points) on 16 vCPUs (AMD EPYC), summing to 1.7 min.", "BoltzTraP2, band interpolation and Boltzmann transport (8 atoms, 4 bands, 721 irreducible k-points): 23 s on 4 vCPUs (AMD EPYC).", "Together these used 30 vCPU-minutes."]}}